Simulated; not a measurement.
{"formula": "AgSbO3", "space_group": "Fd-3m", "property": "an insulator's quasiparticle gap, with spin–orbit coupling", "method": {"name": "G₀W₀ with spin–orbit coupling, starting from the crystal as relaxed in r²SCAN", "program": "dft", "run_in": "G₀W₀ with spin–orbit coupling", "as_run": ["G₀W₀ from r²SCAN, by the DFT code, on the structure that r²SCAN relaxed in the DFT code, with the screening's full dependence on frequency and without phonons. Each band edge is then moved as spin–orbit coupling moves it in r²SCAN."], "by_quantity": ["band gap, least direct gap: G₀W₀ from r²SCAN, plus r²SCAN's shift by spin–orbit coupling"], "in_general": "One step of many-body perturbation theory corrects the band edges, usually r²SCAN's. With elements beyond Ni, each then moves as spin–orbit coupling moves it in r²SCAN. Excitons and phonons are left out. On 23 heavy-atom crystals it missed measured gaps by 0.2 eV on average and 0.9 at worst, mostly too wide. Beyond those, CsF's was 0.8 too narrow. Those tests extrapolated the basis, where this calculation takes the DFT code's correction for it, and their errors needn't hold where compact d or f levels form a band edge. The DFT code calculates the quasiparticle levels, and r²SCAN's with and without the coupling. Our own scripts extrapolate the first in k-points, apply the DFT code's correction for the incomplete basis, interpolate them onto the crystal's denser bands, and add the coupling's effect.", "caveats": ["No parameter was fitted to measurement, but r²SCAN is G₀W₀'s usual start here because it came nearest to measured gaps in tests, which may have included this crystal."]}, "notes": ["G₀W₀ from r²SCAN, by the DFT code, on the structure that r²SCAN relaxed in the DFT code, with the screening's full dependence on frequency and without phonons. Each band edge is then moved as spin–orbit coupling moves it in r²SCAN."], "caution": "Some of these results are doubtful; see the notes after them.", "structure": {"origin_choice": 2, "cell": {"a": 10.285}, "sites": [["Ag", "16c", 0, 0, 0], ["Sb", "16d", 0.5, 0.5, 0.5], ["O", "48f", 0.4257, 0.125, 0.125]], "relaxed_in": "r²SCAN", "starting_structure": "a measured one from the Crystallography Open Database"}, "values": {"band_gap_by_G₀W₀_plus_r²SCAN's_shift_by_spin–orbit_coupling_in_eV": 2.61, "least_direct_gap_by_G₀W₀_plus_r²SCAN's_shift_by_spin–orbit_coupling_in_eV": 2.61, "excess_of_the_least_direct_gap_over_the_band_gap_by_G₀W₀_plus_r²SCAN's_shift_by_spin–orbit_coupling_in_eV": 0}, "notes_on_the_results": {"notes": ["Band gap in G₀W₀, with spin–orbit coupling: 2.61 eV, direct, at Γ. Without the coupling the band gap is 2.71 eV. The steps and the error that follow are of that gap.", "In r²SCAN, G₀W₀'s two edge states lie 0.95 eV apart. With bare exact exchange in place of r²SCAN's exchange and correlation they would lie 10.4 eV apart, so screening takes back 7.7 eV. The quasiparticles' weights Z are 0.76 at the top and 0.83 at the bottom.", "Convergence: 64 k-points, with the screening and the empty bands cut off at 100 eV, give an unconverged 2.17 eV between the final edge states. Extrapolating the mesh, from 16 and 64 points, changes that by −0.01 eV. The DFT code's own correction for the incomplete basis, taken from two further runs on that finer mesh, one without it and one with it and with the program's own choice of bands and screening cutoff, changes those states' separation by +0.54 eV. The numerical error is about ±0.25 eV, mostly from the basis. That error's share from the basis isn't measured for this crystal, but is taken as 40% of the correction, and at least 0.25 eV.", "G₀W₀ more than doubles r²SCAN's gap, so it depends more than usual on that start. In our tests on 14 such crystals (with an extrapolated basis), a start from HSE06 gave 0.1 to 1.3 eV more, with a median of 0.45. The compact d levels of Ag converge very slowly with the basis in GW, so where they form a band edge, the gap rests on the DFT code's correction for that basis, and may be off by a few tenths of an eV."], "on_the_method": {"caveats": ["The compact d levels of Ag converge very slowly with the basis in GW, so where they form a band edge, the gap rests on the DFT code's correction for that basis, and may be off by a few tenths of an eV.", "The numerical error is about ±0.25 eV, mostly from the basis. That error's share from the basis isn't measured for this crystal, but is taken as 40% of the correction, and at least 0.25 eV.", "G₀W₀ more than doubles r²SCAN's gap, so it depends more than usual on that start. In our tests on 14 such crystals (with an extrapolated basis), a start from HSE06 gave 0.1 to 1.3 eV more, with a median of 0.45."], "uncertainty_of_the_calculation": {"band gap": "0.25 eV"}}}, "run_times": {"this_calculation": ["G₀W₀@r²SCAN quasiparticle energies with their ground state (20 atoms, 16 k-points, 722 bands, 100 eV screening cutoff): 15 s on 4 vCPUs (AMD EPYC).", "G₀W₀@r²SCAN quasiparticle energies with their ground state (20 atoms, 4×4×4 k-mesh, 722 bands, 100 eV screening cutoff): 21 s on 16 vCPUs (AMD EPYC).", "G₀W₀@r²SCAN quasiparticle energies without the basis correction, with their ground state (20 atoms, 4×4×4 k-mesh, 722 bands, 100 eV screening cutoff): 24 s on 16 vCPUs (Intel Xeon).", "G₀W₀@r²SCAN quasiparticle energies with the basis correction, with their ground state (20 atoms, 4×4×4 k-mesh, 475 bands, 100 eV screening cutoff): 27 s on 16 vCPUs (Intel Xeon).", "r²SCAN single point with band energies (20 atoms, 5×5×5 k-mesh, bands at 3 k-points): 5 s on 4 vCPUs (AMD EPYC 9R45).", "r²SCAN+SOC single point with band energies (20 atoms, 4×4×4 k-mesh, with a search for the band edges over many further k-points): 9 s on 16 vCPUs (AMD EPYC).", "Together these used 23 vCPU-minutes."]}}